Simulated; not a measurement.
{"formula": "ScMg3In", "space_group": "R3m", "property": "electric field gradients and quadrupole couplings", "method": {"name": "r²SCAN", "program": "dft", "known_error": "In our tests on 74 crystals, 83 quadrupole couplings of various elements lay typically 10% from the measured ones, and within 25% four times in five, though small ones can be far off."}, "notes": ["The gradients are for atoms at rest. Vzz is the tensor's principal value of largest size. A coupling is the size of eQVzz/h, for the isotope's tabulated quadrupole moment Q (Stone, IAEA, INDC(NDS)-0833, 2021). A site's number counts its element's sites in the structure's order.", "Spin–orbit coupling is left out, which can move the gradients at and beside In. In our tests it moved some heavy elements' by next to nothing, and Bi's in Bi₂Se₃ by over half."], "caution": "Some of these results are doubtful; see the notes after them.", "structure": {"cell": {"a": 4.921, "c": 16.123}, "sites": [["Sc", "3a", 0, 0, 0], ["Mg", "3a", 0, 0, 0.2031], ["Mg", "3a", 0, 0, 0.5883], ["Mg", "3a", 0, 0, 0.7947], ["In", "3a", 0, 0, 0.3928]], "relaxed_in": "r²SCAN", "starting_structure": "a calculated one from the Alexandria database"}, "values": {"sites": {"Sc": {"Vzz_1e21_V_per_m2": -1.12, "asymmetry": 0.0, "isotope": "45Sc", "quadrupole_coupling_size_MHz": 5.96, "highest_NQR_line_MHz": 1.28}, "Mg1": {"Vzz_1e21_V_per_m2": -0.06, "asymmetry": 0.01, "isotope": "25Mg", "quadrupole_coupling_size_MHz": 0.301, "highest_NQR_line_MHz": 0.09}, "Mg2": {"Vzz_1e21_V_per_m2": 0.92, "asymmetry": 0.0, "isotope": "25Mg", "quadrupole_coupling_size_MHz": 4.41, "highest_NQR_line_MHz": 1.32}, "Mg3": {"Vzz_1e21_V_per_m2": -0.6, "asymmetry": 0.0, "isotope": "25Mg", "quadrupole_coupling_size_MHz": 2.88, "highest_NQR_line_MHz": 0.864}, "In": {"Vzz_1e21_V_per_m2": 10.0, "asymmetry": 0.01, "Vzz_axis": "along c (towards a neighbouring Mg)", "isotope": "115In", "quadrupole_coupling_size_MHz": 188, "highest_NQR_line_MHz": 31.3}}}, "ground_state": {"method": "r²SCAN", "program": "dft", "energy_above_hull_meV_per_atom": 106, "magnetic_order": "none"}, "notes_on_the_results": {"notes": ["By Löwdin's projections, In's p orbital along the axis of Vzz holds 1.08 electrons, and the two across it 1.20 each on average. These counts move charge from anions to cations, so they compare only between sites with like neighbours, and to about 0.03 electron. In our tests an imbalance of under 0.2 electron followed the gradient poorly.", "At Sc, Mg1, Mg2 and Mg3, a coarser mesh of k-points may change the gradient by up to a quarter, or by 0.04 × 10²¹ V/m² where it is small.", "The remaining notes are on the crystal's structure and ground state.", "The crystal's relaxation began in space group Cm with 5 atoms in the primitive cell, and ended within 0.03 Å of the higher symmetry of space group R3m."]}, "run_times": {"this_property": ["r²SCAN single point with electric field gradients, 2 runs (5 atoms): 12 s (1,690 k-points) and 22 s (3,564 k-points) on 16 vCPUs (AMD EPYC).", "r²SCAN single point (5 atoms, 800 k-points): 26 s on 4 vCPUs (AMD EPYC).", "Together these used 11 vCPU-minutes."]}}